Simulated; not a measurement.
{"formula": "Tm3PbC", "space_group": "Pm-3m", "property": "electric field gradients and quadrupole couplings", "method": {"name": "r²SCAN", "program": "our DFT code", "known_error": "In our tests on 74 crystals, 83 quadrupole couplings of various elements lay typically 10% from the measured ones, and within 25% four times in five, though small ones can be far off."}, "notes": ["The gradients are for atoms at rest. Vzz is the tensor's principal value of largest size.", "Spin–orbit coupling is left out, which can move the gradients at and beside Pb. In our tests it moved some heavy elements' by next to nothing, and Bi's in Bi₂Se₃ by over half.", "In our tests on five metals of lanthanides with 4f in the core, each relaxed in both codes, our DFT code's and VASP's gradients at atoms other than the lanthanide and Pt differed by up to a quarter, and small ones and their asymmetries by more.", "The remaining notes are on the crystal's structure and ground state.", "Tm is calculated as trivalent, with its 4f electrons held in the core, so their moment and levels are left out. Its PAW file is pslibrary's, regenerated with an added f projector that was set by agreement with VASP.", "The ground state's values with spin–orbit coupling are our DFT code's without it, plus the changes that VASP finds in r²SCAN, since our DFT code can't add it with our PAW files that hold 4f electrons in the core."], "structure": {"cell": {"a": 4.803}, "sites": [["Tm", "3c", 0, 0.5, 0.5], ["Pb", "1a", 0, 0, 0], ["C", "1b", 0.5, 0.5, 0.5]], "relaxed_in": "r²SCAN", "starting_structure": "a calculated one from the Materials Project"}, "values": {"sites": {"Tm": {"Vzz_1e21_V_per_m2": null}, "Pb": {"Vzz_1e21_V_per_m2": 0.0}, "C": {"Vzz_1e21_V_per_m2": 0.0}}}, "ground_state": {"method": "r²SCAN", "program": "our DFT code", "energy_above_hull_meV_per_atom": 0, "magnetic_order_without_4f_moments": "none"}, "notes_on_the_results": {"notes": ["In 10²¹ V/m², Vzz comes out as −55.7 (asymmetry 0.00) at Tm. That isn't given as a value, since the 4f electrons are frozen as a round shell, which leaves out their own gradient."]}, "run_times": {"this_property": ["Our DFT code, r²SCAN single point with electric field gradients, 2 runs (5 atoms): 10 s (13×13×13 k-mesh) and 12 s (3,456 k-points) on 4 vCPUs (AMD EPYC)."]}}